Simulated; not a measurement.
{"property": "formation energy and charge levels of a defect in a 2D semiconductor or insulator", "host": "monolayer MoSe₂ (2H)", "formula": "MoSe2", "defect": "an adatom of S", "symbol": "S_ad", "series": ["Adatoms on monolayer MoSe₂, with what is put in changing", "Monolayers with S as an adatom, with the host changing"], "method": "Plane-wave PAW DFT in our DFT code, on a free-standing monolayer that repeats only in its plane, with no symmetry and no vibrations. r²SCAN+rVV10 made 81 rough relaxations in a cell of 48 sites at one k-point, from different sites, remade bonds, random moves and net spins, and from the lowest neutral shapes among 120 relaxations in the learned potential PET-MAD and in another. r²SCAN+rVV10 relaxed the lowest few at each charge in the main cell of 108 sites at Γ, and HSE06, which has no dispersion here, relaxed the lowest few of those, and each charge's shape at the next. r²SCAN+rVV10 also tried HSE06's lowest. rev-vdW-DF2 relaxed only r²SCAN+rVV10's lowest, or failing that HSE06's. Each of these three functionals has its own lattice, which is held. Forces were brought under 0.025 eV/Å. The charges from −2 to +2 were tried. The screened hybrid is a single point on HSE06's structure. It is r²SCAN with a share of exact exchange that follows the sheet's calculated screening, from 6% at short range to 100% at long range. Spin–orbit coupling is only in the values that name it, which are single points with any moment along the normal. Each listed charge's lowest state in the main cell was tested by our DFT code's search for lower electronic states. A charged cell is corrected to a lone defect by our own form of the dielectric-slab correction (after Komsa and others, Phys. Rev. X 4, 031044), with r²SCAN+rVV10's static polarisabilities and the far atoms' potentials.", "lab_check_and_known_error": "This kind missed its lab check for levels, sites and ionisation energies, and passed it for the type of doping. The levels were measured by tunnelling in Mo and W dichalcogenides on substrates, while these sheets are free, and are themselves uncertain by 0.1 to 0.35 eV. With spin–orbit shifts added, HSE06's one-electron levels missed 21 measured depths by 0.30 eV on average (14% of the gap, against a mark of 10%), mostly by being shallower, and ordered 87% of clearly different pairs rightly. Its charge transition levels missed 12 by 0.29 eV (15%), the screened hybrid's by 0.27 (14%), and both ordered only 55% rightly. HSE06 had the measured type of doping in 24 of 26 cases, and the site, shape or spin in 10 of 14, some of them measured on thicker crystals, and two hosts' ionisation energies missed by 3% on average. Before doubtful measurements were set aside those were 25 of 29, 10 of 15 and, for three hosts, 6%. No formation energy was checked against a measurement. In r²SCAN+rVV10, and mostly in Mo and W dichalcogenides, a cell about twice as large moved formation energies and levels by 0.02 eV on average (under 1% of the mean energy or gap), though a shallow carrier's can move by 0.2. In that functional VASP repeated 49 formation energies to 0.02 eV on average (0.7% of their mean size), and 99 levels to under 0.01 eV (0.3% of the gap). In 59 cases from across this kind, a search with three times the starts found an HSE06 state that was over 0.1 eV lower (4% of a typical gap) at 10 of 195 charges, by up to 0.85 eV, though at none in a Mo or W dichalcogenide.", "definitions": "A defect counts as named while its guests stay near their sites and no other atom leaves its own by most of a bond. Other defects of the same atoms, such as swaps, weren't searched in full. Charge transition levels are thermodynamic, between the lowest shapes and spins found at each charge, and include the weakly screened energy of charging a sheet in vacuum. Of the band gaps, only the screened hybrid's and G₀W₀'s have that energy too, so a level just beyond another method's edge (a negative depth) can be inside a free sheet's gap. The screened hybrid's depths can be a few tenths of an eV too large, as its gap is mostly wider than G₀W₀'s and lacks spin–orbit coupling. A substrate or a dielectric would narrow the gap, and make donors and acceptors shallower. A carrier spreads over the cell if its mean weight on the outer half of the atoms is over 60% of that on all. A charge that is only such a carrier isn't counted, and a method that doesn't hold a charge has no value for its levels. A defect that is positive at mid-gap acts as a donor, and one that is negative as an acceptor, while a neutral one may still be a deep trap. There two charges are given where a level lies within 0.1 eV, and a neutral defect's spread carrier counts as given up. The screening length is 2π times the in-plane polarisability. One-electron levels are Kohn–Sham eigenvalues above that method's valence band, aligned by the far atoms with no charge correction. They're among the ten bands on either side of the last filled one, less those that spread over the cell. Without spin or spin–orbit coupling each holds two electrons. HSE06's solid reservoirs have r²SCAN+rVV10's cells, which are scaled to its own minimum unless they hold layers, chains or molecules. In a limit that is rich in one of the host's elements, the monolayer sets the other's, and no further compound is considered. A method in which the monolayer is unstable against its elements has no such limits. Heights count from the bent sheet, and nearest atoms are in Å from the defect's middle, with z along the normal. Moments are Hirshfeld's. A small v is a vacancy.", "notes": ["At the charge +2, r²SCAN+rVV10 didn't hold a further hole at the defect.", "At the charge +1, HSE06 didn't hold a further hole at the defect.", "In HSE06 the level to the charge -2 lies well inside the conduction band, and isn't listed."], "host_values": {"lattice_constants_Å": {"HSE06": [3.281], "r²SCAN+rVV10": [3.304], "rev-vdW-DF2": [3.304]}, "bonds_in_HSE06_Å": {"Mo–Se": [2.51]}, "band_gap_eV": {"HSE06": 1.98, "screened hybrid": 2.44, "r²SCAN+rVV10": 1.57, "rev-vdW-DF2": 1.49, "r²SCAN+rVV10 with spin–orbit coupling": 1.46, "G₀W₀ from r²SCAN, on HSE06's structure": 2.18}, "valence_band_from_the_vacuum_eV": {"HSE06": -5.72, "screened hybrid": -5.99, "r²SCAN+rVV10": -5.58, "rev-vdW-DF2": -5.53, "r²SCAN+rVV10 with spin–orbit coupling": -5.48}, "static_screening_length_in_r²SCAN+rVV10_Å": 49.5, "carriers_trapped_by_the_perfect_sheet": {"about": "In the same cells and methods, the sheet with no defect was searched for a pair of holes or of electrons that traps itself, from joined atoms and broken bonds, and in HSE06 for a single carrier, from a few distortions. A positive depth means that they are lower trapped than in the band, and a negative one that the state is metastable. No barrier to trapping was calculated, and none of this was checked against a measurement.", "states": [{"carriers": "an electron", "structure_in_HSE06": "No bond is made or broken. The largest moment is 0.53 μB, on Mo.", "transition": "(0/-1)", "below_the_conduction_band_eV": {"HSE06": -0.29, "screened hybrid": -0.07}}]}, "formation_energy_eV_per_formula_unit": {"HSE06": -2.31, "r²SCAN+rVV10": -2.05, "rev-vdW-DF2": -1.85}}, "formation_energy_when_neutral_eV": {"from α-S": {"HSE06": 1.37, "r²SCAN+rVV10": 1.31, "rev-vdW-DF2": 1.28}}, "energy_released_as_the_free_neutral_atom_joins_the_sheet_eV": {"HSE06": 1.46, "r²SCAN+rVV10": 1.76, "rev-vdW-DF2": 1.87}, "charge_with_the_Fermi_level_at_mid_gap": {"HSE06": "0", "screened hybrid": "0", "r²SCAN+rVV10": "0", "rev-vdW-DF2": "0"}, "charges_stable_within_the_gap": {"HSE06": [0], "screened hybrid": [0]}, "charge_transition_levels": [{"transition": "(0/-1)", "from_the_vacuum_eV": {"HSE06": -3.49, "screened hybrid": -3.53, "rev-vdW-DF2": -3.75}, "above_the_valence_band_eV": {"HSE06": 2.23, "screened hybrid": 2.45, "rev-vdW-DF2": 1.79}, "below_the_conduction_band_eV": {"HSE06": -0.25, "screened hybrid": -0.02, "rev-vdW-DF2": -0.29}, "notes_on_the_results": {"caution": ["In HSE06 and the screened hybrid the perfect sheet's own level for trapped electrons is deeper than this one or within 0.2 eV of it, so in this step the defect holds them little better, if at all."]}}], "agreement_of_the_methods": "HSE06, r²SCAN+rVV10 and rev-vdW-DF2 agree on the sign of the formation energy from the elements, and span 0.09 eV, or 7% of the largest. HSE06, screened hybrid, r²SCAN+rVV10 and rev-vdW-DF2 agree on its charge at mid-gap. From the vacuum, the 3 functionals' (0/-1) levels span 0.26 eV, or 13% of HSE06's gap.", "states": [{"charge": 0, "method": "HSE06", "net_spin_μB": 0, "structure": "One S lies 1.99 Å beyond the sheet's outer plane of atoms, in line with a site of Se along the normal, with 1 Se at 2.08 Å.", "Bader_charges_e": ["S -0.39"], "one_electron_levels_in_the_gap_eV": {"HSE06": [], "r²SCAN+rVV10 with spin–orbit coupling": []}, "nearest_atoms": ["S 0.00 0.00 3.63", "Se 0.00 0.00 1.55", "Se -1.64 -2.85 1.65", "Se -3.28 0.01 1.65", "Se -1.65 2.85 1.65", "Se 1.64 -2.85 1.65", "Se 1.65 2.85 1.65", "Se 3.29 0.01 1.65"]}, {"charge": -1, "method": "HSE06", "net_spin_μB": 1, "structure": "One S lies 2.08 Å beyond the sheet's outer plane of atoms, in line with a site of Se along the normal, with 1 Se at 2.10 Å.", "largest_moments_μB": ["Mo 0.50", "Mo 0.15", "Mo 0.10", "Mo 0.09", "S 0.05"], "Bader_charges_e": ["S -0.46"], "one_electron_levels_in_the_gap_eV": {"HSE06": ["1.47: up, filled, 65% on Mo, 31% on Se, 5% on S", "0.16: down, filled, 70% on Mo, 26% on Se, 5% on S"]}, "charge_correction_eV": 0.81, "nearest_atoms": ["S 0.00 0.00 3.73", "Se -0.12 0.07 1.64", "Se 1.48 -2.76 1.66", "Se 3.13 0.09 1.66", "Se 1.47 2.93 1.65", "Se -1.81 -2.74 1.65"], "next_states_found": [{"higher_by_eV": {"HSE06": 0.06}, "net_spin_μB": 1, "structure": "One S lies 2.15 Å beyond the sheet's outer plane of atoms, in line with a site of Se along the normal, with 1 Se at 2.12 Å."}]}], "lowest_neutral_shapes_of_the_search": [{"method": "r²SCAN+rVV10, roughly, in the small cell", "above_the_lowest_eV": 0.0, "net_spin_μB": 0, "structure": "One S lies 2.00 Å beyond the sheet's outer plane of atoms, in line with a site of Se along the normal, with 1 Se at 2.08 Å."}, {"method": "r²SCAN+rVV10, roughly, in the small cell", "above_the_lowest_eV": 1.54, "net_spin_μB": 0, "structure": "One Se lies 1.04 Å outwards and 1.08 Å sideways from a site of Se, with 1 S at 2.13 Å, 1 Mo at 2.73 Å and 2 Se at 2.83 and 2.87 Å. From it, that site's other neighbours are 2 Mo at 3.77 and 3.80 Å. One S lies 0.21 Å outwards and 0.88 Å sideways from a site of Se, with 1 Se at 2.13 Å and 2 Mo at 2.46 Å."}, {"method": "r²SCAN+rVV10, roughly, in the small cell", "above_the_lowest_eV": 1.7, "net_spin_μB": 0, "structure": "One S lies 0.95 Å beyond the sheet's outer plane of atoms, with 1 Se at 2.12 Å and 1 Mo at 2.58 Å. Of the host's atoms, these have drawn apart: Mo–Se from 2.53 to 3.45 Å."}], "run_times": ["r²SCAN+rVV10 single point in our DFT code (48 atoms): 16 s on 4 vCPUs (AMD EPYC).", "r²SCAN+rVV10 rough relaxations of the search, up to eight in turn, in our DFT code, 13 runs (49 atoms): 358 to 2,508 s each on 4 vCPUs (AMD EPYC, Intel Xeon).", "relaxations with a learned potential, and not DFT (49 atoms): 9 s on one shared H100.", "relaxations with the learned potential PET-MAD, and not DFT (49 atoms): 90 s on 16 vCPUs (AMD EPYC).", "r²SCAN+rVV10 single point in our DFT code, 4 runs (108 to 109 atoms): 36 to 38 s each on 16 vCPUs (AMD EPYC).", "r²SCAN+rVV10 relaxation in our DFT code, 7 runs (109 atoms): 53 to 746 s each on 16 vCPUs (AMD EPYC, Intel Xeon).", "HSE06 single point in our DFT code (108 atoms): 18 s on one H200.", "HSE06 relaxation in our DFT code (109 atoms): 11 s on one H200.", "HSE06 relaxation in our DFT code (109 atoms): 198 s on 16 vCPUs (AMD EPYC).", "HSE06 relaxation in our DFT code, 5 runs (109 atoms): 13 to 43 s each on one H100.", "HSE06 search for a lower electronic state in our DFT code (109 atoms): 47 s on one H200.", "r²SCAN+rVV10 search for a lower electronic state in our DFT code, 2 runs (109 atoms): 300 to 384 s each on 16 vCPUs (AMD EPYC).", "screened hybrid single point in our DFT code (108 atoms): 23 s on one H200.", "screened hybrid single point with a search for a lower electronic state in our DFT code (109 atoms): 48 s on one H200.", "rev-vdW-DF2 single point in our DFT code (108 atoms): 30 s on 16 vCPUs (AMD EPYC).", "rev-vdW-DF2 relaxation with a search for a lower electronic state in our DFT code, 3 runs (109 atoms): 54 to 206 s each on 16 vCPUs (AMD EPYC).", "r²SCAN+rVV10 spin–orbit single point in our DFT code (108 atoms): 14 s on one H200.", "r²SCAN+rVV10 spin–orbit single point with a search for a lower electronic state in our DFT code (109 atoms): 21 s on one H200.", "HSE06 search for a lower electronic state in our DFT code, 2 runs (109 atoms): 68 to 73 s each on one H100.", "screened hybrid single point with a search for a lower electronic state in our DFT code, 2 runs (109 atoms): 61 to 150 s each on one H100.", "r²SCAN+rVV10 spin–orbit single point with a search for a lower electronic state in our DFT code (109 atoms): 29 s on one H100."]}